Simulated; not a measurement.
{"formula": "LaRhC2", "space_group": "P4_1", "property": "relaxed structure and formation energy", "method": {"name": "r²SCAN", "program": "dft", "known_error": "On alloys and other crystals with few anions or none in our tests, it missed measured formation enthalpies by 0.05 eV per atom and volumes by 1.5% on average. Its competing phases and elements may have used any of our builds. Put on one zero, their energies agreed within 0.13 meV per atom in nine of ten, but about one magnetic run in fifty ended in another state."}, "notes": ["A learned potential took the relaxation's first steps, and DFT finished it. No distortion of lower symmetry was looked for, except any that an order of spins or orbitals brings, so the crystal may be unstable against one.", "The hull is built from a list of measured and predicted phases of these elements, in the same method. Most of those were relaxed by a learned potential and then loosely by DFT, which in a few left the potential's cell as it was.", "In our tests the cohesive energies of 22 transition metals missed by 0.4 eV per atom on average, and a compound carries its elements' errors in proportion.", "A label such as C1 counts that element's sites, in the structure's order.", "The formation energy is relative to double hcp La, fcc Rh and graphite."], "caution": "Some of these results are doubtful; see the notes after them.", "structure": {"cell": {"a": 3.981, "c": 15.32}, "sites": [["La", "4a", 0.1509, 0.1501, 0], ["Rh", "4a", 0.34, 0.3512, 0.5938], ["C", "4a", 0.1561, 0.6554, 0.1373], ["C", "4a", 0.3317, 0.3521, 0.4589]], "relaxed_in": "r²SCAN", "before_relaxation": {"source": "a calculated one from the Materials Project", "space_group": "P4_1", "cell": {"a": 3.991, "c": 15.419}, "sites": [["La", "4a", 0.1484, 0.149, 0], ["Rh", "4a", 0.3409, 0.3528, 0.5937], ["C", "4a", 0.1535, 0.6538, 0.1377], ["C", "4a", 0.3343, 0.3506, 0.4592]]}}, "values": {"formation_energy_eV_per_atom": -0.451, "energy_above_hull_meV_per_atom": 0, "cohesive_energy_eV_per_atom": 6.6, "band_gap_eV": 0.0, "states_at_fermi_level_per_eV_per_atom": 0.06, "unenhanced_sommerfeld_coefficient_mJ_per_K2_per_mol_of_atoms": 0.15, "density_g_per_cm3": 7.27, "volume_Å3_per_atom": 15.18, "magnetic_order": "none", "dimensions_of_bonding": 3, "is_polar": true, "nearest_neighbours_Å": {"C–C": 1.35, "Rh–C": 2.07, "La–C": 2.83}, "neighbours": {"La": "8 C at 2.83 to 2.94 Å and 6 Rh at 3.13 to 3.21 Å", "Rh": "4 C at 2.07 to 2.15 Å and 6 La at 3.13 to 3.21 Å", "C1": "1 C at 1.35 Å, 2 Rh at 2.08 and 2.11 Å and 4 La at 2.88 to 2.92 Å", "C2": "1 C at 1.35 Å, 2 Rh at 2.07 and 2.15 Å and 4 La at 2.83 to 2.94 Å"}, "shortest_distances_of_other_pairs_Å": {"La–La": 3.98, "Rh–Rh": 3.98}, "lowest_mixture_of_other_formulas": [{"formula": "LaC4", "space_group": "C2/m", "share_of_atoms": 0.625, "formation_energy_eV_per_atom": -0.221, "structure_is_from": "our own calculations"}, {"formula": "LaRh2", "space_group": "Fd-3m", "share_of_atoms": 0.375, "formation_energy_eV_per_atom": -0.731, "structure_is_from": "the Materials Project"}], "energy_above_that_mixture_meV_per_atom": -39}, "notes_on_the_results": {"notes": ["The states at the Fermi level are averaged over about 0.1 eV. Its bands overlap so little that this average may be what gives it most of them, so they and the Sommerfeld coefficient are only rough.", "Through its 8 C, La shares faces with 4 La, edges with 2 La and 8 Rh, and corners with 8 La. Through its 4 C, Rh shares edges with 8 La, and corners with 4 Rh (Rh–C–Rh 143 to 145°).", "Another structure of this formula, one built by analogy with a form of LaCoC₂, in space group Cc, is level with the crystal, and has nearly the same volume.", "The relaxed crystal is itself among the listed phases, one from the Materials Project, and the Materials Project or the COD lists a sample in its space group.", "No lower state came from starting with parallel spins.", "Any gap is under 0.05 eV, as the valence and conduction bands touch or nearly do. They are at most 0.01 eV apart.", "Its bands, in r²SCAN, touch or overlap only slightly, and that functional can close a real gap."]}, "run_times": {"relaxation_and_ground_state": ["r²SCAN single point, 5 runs (16 atoms): from 17 s (32 k-points, spin-polarised) to 84 s (196 k-points, light settings) on 4 vCPUs, summing to 4.5 min.", "r²SCAN relaxation, 2 runs (16 atoms): 25 s (196 k-points, 2 steps) and 44 s (72 k-points, 6 steps) on 4 vCPUs.", "r²SCAN single point with band energies, 3 runs (16 atoms, 196 k-points): from 16 s (bands at 15 k-points) to 2.5 min (bands at 509 k-points) on 4 vCPUs, summing to 4.2 min.", "Together these used 39 vCPU-minutes."]}}